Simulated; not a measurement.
{"formula": "C6H18Cl4MnN2", "space_group": "P2_1/c", "property": "electric field gradients and quadrupole couplings", "method": {"name": "r²SCAN+rVV10", "program": "dft", "known_error": "In our tests on 74 crystals, none a known magnet or with a U, 83 quadrupole couplings lay typically 10% from the measured ones, but small ones can be far off, and in four salts with nearly degenerate d orbitals Fe's Mössbauer splittings were mostly 1.6 to 3 times too large."}, "notes": ["The gradients are for atoms at rest. Vzz is the tensor's principal value of largest size. A coupling is the size of eQVzz/h, for the isotope's tabulated quadrupole moment Q (Stone, IAEA, INDC(NDS)-0833, 2021). A site's number counts its element's sites in the structure's order.", "The gradients are those of the magnetic state, whose order, uneven filling of the orbitals or slight distortion can give a site a gradient or an asymmetry that the structure's symmetry forbids. Where it makes a site's atoms differ, the largest is given. An NQR line leaves out the hyperfine field of that order, which would split it.", "Our tests had no ²H, and no ¹⁴N in a molecule. Where water or a CH₃, NH₃ or NH₄ group turns, a measured coupling is an average, and can be far smaller.", "The remaining notes are on the crystal's structure and ground state.", "Without a U, the gap in r²SCAN+rVV10 of a compound with moments on an open d shell can be several times too narrow.", "r²SCAN+rVV10 can choose the wrong magnetic order, or give one to a crystal that really has none."], "values": {"sites": {"N": {"Vzz_1e21_V_per_m2": 1.84, "asymmetry": 0.17, "isotope": "14N", "quadrupole_coupling_size_MHz": 0.911, "highest_NQR_line_MHz": 0.723}, "H1": {"Vzz_1e21_V_per_m2": 2.83, "asymmetry": 0.03, "isotope": "2H", "quadrupole_coupling_size_MHz": 0.195, "highest_NQR_line_MHz": 0.148}, "H2": {"Vzz_1e21_V_per_m2": 2.85, "asymmetry": 0.03, "isotope": "2H", "quadrupole_coupling_size_MHz": 0.197, "highest_NQR_line_MHz": 0.15}, "H3": {"Vzz_1e21_V_per_m2": 2.72, "asymmetry": 0.03, "isotope": "2H", "quadrupole_coupling_size_MHz": 0.188, "highest_NQR_line_MHz": 0.142}, "H4": {"Vzz_1e21_V_per_m2": 2.62, "asymmetry": 0.07, "isotope": "2H", "quadrupole_coupling_size_MHz": 0.181, "highest_NQR_line_MHz": 0.139}, "H5": {"Vzz_1e21_V_per_m2": 2.63, "asymmetry": 0.07, "isotope": "2H", "quadrupole_coupling_size_MHz": 0.182, "highest_NQR_line_MHz": 0.139}, "H6": {"Vzz_1e21_V_per_m2": 2.67, "asymmetry": 0.03, "isotope": "2H", "quadrupole_coupling_size_MHz": 0.185, "highest_NQR_line_MHz": 0.14}, "H7": {"Vzz_1e21_V_per_m2": 2.68, "asymmetry": 0.03, "isotope": "2H", "quadrupole_coupling_size_MHz": 0.185, "highest_NQR_line_MHz": 0.14}, "H8": {"Vzz_1e21_V_per_m2": 2.71, "asymmetry": 0.03, "isotope": "2H", "quadrupole_coupling_size_MHz": 0.187, "highest_NQR_line_MHz": 0.142}, "H9": {"Vzz_1e21_V_per_m2": 2.71, "asymmetry": 0.03, "isotope": "2H", "quadrupole_coupling_size_MHz": 0.187, "highest_NQR_line_MHz": 0.142}, "Mn": {"Vzz_1e21_V_per_m2": -2.71, "asymmetry": 0.3, "isotope": "55Mn", "quadrupole_coupling_size_MHz": 21.6, "highest_NQR_line_MHz": 6.36}, "C1": {"Vzz_1e21_V_per_m2": 3.87, "asymmetry": 0.22}, "C2": {"Vzz_1e21_V_per_m2": -0.65, "asymmetry": 0.78}, "C3": {"Vzz_1e21_V_per_m2": -0.41, "asymmetry": 0.16}, "Cl1": {"Vzz_1e21_V_per_m2": 8.61, "asymmetry": 0.34, "Vzz_axis": "at 87° to the line to its nearest atom, an H", "isotope": "35Cl", "quadrupole_coupling_size_MHz": 17.0, "highest_NQR_line_MHz": 8.67}, "Cl2": {"Vzz_1e21_V_per_m2": 4.7, "asymmetry": 0.05, "Vzz_axis": "at 88° to the line to its nearest atom, an H", "isotope": "35Cl", "quadrupole_coupling_size_MHz": 9.28, "highest_NQR_line_MHz": 4.64}}}, "structure": {"cell": {"a": 13.381, "b": 7.234, "c": 7.036, "beta": 92.97}, "sites": [["N", "4e", 0.1715, 0.0171, 0.4938], ["H", "4e", 0.1134, 0.5515, 0.0542], ["H", "4e", 0.1614, 0.0088, 0.3478], ["H", "4e", 0.1679, 0.156, 0.528], ["H", "4e", 0.267, 0.7102, 0.0196], ["H", "4e", 0.2736, 0.5553, 0.2146], ["H", "4e", 0.3475, 0.028, 0.3184], ["H", "4e", 0.3532, 0.1828, 0.5115], ["H", "4e", 0.4566, 0.695, 0.0096], ["H", "4e", 0.4638, 0.5367, 0.1991], ["Mn", "2a", 0, 0, 0], ["C", "4e", 0.2693, 0.5644, 0.0596], ["C", "4e", 0.3557, 0.0359, 0.4739], ["C", "4e", 0.4556, 0.5469, 0.0434], ["Cl", "4e", 0.0192, 0.7287, 0.2308], ["Cl", "4e", 0.1842, 0.0447, 0.0311]], "relaxed_in": "r²SCAN+rVV10", "starting_structure": "a measured one from the Crystallography Open Database"}, "ground_state": {"method": "r²SCAN+rVV10", "program": "dft", "energy_above_hull_meV_per_atom": 47, "magnetic_order": "antiferromagnetic"}, "notes_on_the_results": {"notes": ["By Löwdin's projections, Cl1's p orbital along the axis of Vzz holds 1.82 electrons, and the two across it 1.93 each on average; Cl2's p orbital along the axis of Vzz holds 1.86 electrons, and the two across it 1.91 each on average. These counts move charge from anions to cations, so they compare only between sites with like neighbours, and to about 0.03 electron. In our tests an imbalance of under 0.2 electron followed the gradient poorly."]}, "run_times": {"this_property": ["r²SCAN+rVV10 single point with electric field gradients (62 atoms, 75 k-points, spin-polarised): 1.8 min on 16 vCPUs (AMD EPYC).", "r²SCAN+rVV10 single point (62 atoms, 75 k-points, spin-polarised): 2.5 min on 16 vCPUs (AMD EPYC).", "Together these used 69 vCPU-minutes."]}}